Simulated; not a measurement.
{"formula": "MgS", "space_group": "Fm-3m", "property": "relaxed structure and ground state", "method": {"name": "BEEF-vdW", "program": "VASP 6.6.1", "in_general": "The crystal is relaxed with density functional theory in VASP, a plane-wave PAW code, using BEEF-vdW, a nonlocal van der Waals functional that was trained on molecules, solids and surfaces, with spin. DFT starts from a learned potential's guess (PET-MAD or PET-OMat) where that lies near the starting structure, and from the starting structure too where the guess goes far. A few collinear magnetic orders are tried wherever a moment survives, and the relaxation keeps the starting symmetry unless such an order lowers it. All this is at 0 K, for perfectly ordered crystals, without zero-point energy, spin–orbit coupling or a Hubbard U. VASP gives the energies, forces and stresses, and our own optimiser moves the atoms and the cell, with the stress corrected for the finite cutoff."}, "structure": {"cell": {"a": 5.249}, "sites": [["Mg", "4a", 0, 0, 0], ["S", "4b", 0.5, 0.5, 0.5]], "relaxed_in": "BEEF-vdW", "starting_structure": "a measured one from the Crystallography Open Database", "before_relaxation": {"space_group": "Fm-3m", "cell": {"a": 5.203}, "sites": [["Mg", "4a", 0, 0, 0], ["S", "4b", 0.5, 0.5, 0.5]]}}, "values": {"volume_Å3_per_atom": 18.08, "density_g_per_cm3": 2.59, "formation_energy_eV_per_atom": -1.484, "band_gap_eV": 2.95, "least_direct_gap_eV": 3.78, "magnetic_order": "none"}, "measured": ["Measured at an unlisted temperature: a = 5.203 Å (Wyckoff, Crystal Structures, volume 1, 1963; COD 9008672). The relaxed volume is 2.7% larger."], "notes_on_the_results": {"notes": ["Relaxed MgS: space group Fm-3m, 2 atoms in the primitive cell, 18.08 Å³ per atom, 2.59 g/cm³", "Neighbours: Mg has 6 S at 2.62 Å [MgS₆ octahedron]. S has 6 Mg at 2.62 Å. The shortest Mg–Mg distance is 3.71 Å.", "Formation energy: −1.484 eV per atom, from hcp Mg (space group P6_3/mmc) and orthorhombic S₈ (space group Fddd).", "Magnetism: no moments survive from a start with parallel spins.", "Band gap (BEEF-vdW): 2.95 eV, indirect, from Γ to X. The least direct gap is 3.78 eV, at Γ."]}, "run_times": {"this_calculation": ["VASP, BEEF-vdW single point, 2 runs (2 atoms): 8 s (5×5×5 k-mesh, spin-polarised, light settings) and 13 s (8×8×8 k-mesh) on 16 vCPUs.", "The learned potential PET-OMat, finite-difference Hessian to precondition DFT's relaxation (2 atoms): 15 s on 4 vCPUs (AMD EPYC).", "VASP, BEEF-vdW relaxation (2 atoms, 5×5×5 k-mesh, 2 steps): 26 s on 16 vCPUs (AMD EPYC).", "VASP, BEEF-vdW single point with band energies (2 atoms, 6×6×6 k-mesh, bands at 125 k-points): 24 s on 16 vCPUs (AMD EPYC).", "Together these used 20 vCPU-minutes."]}}